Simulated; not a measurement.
{"formula": "CsTl2TiBr8", "space_group": "P2/m", "property": "relaxed structure and formation energy", "method": {"name": "r²SCAN+rVV10", "program": "our DFT code"}, "notes": ["A learned potential took the relaxation's first steps, and DFT finished it. No distortion of lower symmetry was looked for, except any that an order of spins or orbitals brings, so the crystal may be unstable against one.", "The values with spin–orbit coupling rest on a further run, with no atom moved. All the others leave it out. In our tests on six compounds, our DFT code and VASP differed by 0.01 eV per atom on average in the coupling's effect on the formation energy.", "The hull is built from a list of measured and predicted phases of these elements, in the same method. Most of those were relaxed by a learned potential and then loosely by DFT, which in a few left the potential's cell as it was.", "In our tests the cohesive energies of 22 transition metals missed by 0.4 eV per atom on average, and a compound carries its elements' errors in proportion.", "Without spin–orbit coupling, which lowers free atoms of Tl, Pb, Bi and Po, the cohesive energy is too high.", "The states at the Fermi level are averaged over about 0.1 eV.", "A label such as Br1 counts that element's sites, in the structure's order.", "Our list of phases has no other structure of this formula, so none was compared."], "caution": "Some of these results are doubtful; see the notes after them.", "values": {"formation_energy_eV_per_atom": -1.245, "energy_above_hull_meV_per_atom": 52, "cohesive_energy_eV_per_atom": 3.1, "band_gap_eV": 0.0, "states_at_fermi_level_per_eV_per_atom": 0.04, "unenhanced_sommerfeld_coefficient_mJ_per_K2_per_mol_of_atoms": 0.1, "density_g_per_cm3": 5.33, "volume_Å3_per_atom": 31.89, "magnetic_order": "none", "formation_energy_with_spin_orbit_eV_per_atom": -1.214, "band_gap_with_spin_orbit_eV": 0.0, "states_at_fermi_level_with_spin_orbit_per_eV_per_atom": 0.04, "dimensions_of_bonding": 3, "is_polar": false, "nearest_neighbours_Å": {"Ti–Br": 2.51, "Br–Br": 2.91, "Tl–Br": 3.21, "Cs–Br": 3.79}, "neighbours": {"Cs": "12 Br at 3.79 to 3.91 Å [distorted CsBr₁₂ icosahedron]", "Tl": "10 Br at 3.21 to 3.61 Å", "Ti": "6 Br (4 at 2.51 and 2 at 2.52 Å) [TiBr₆ octahedron]", "Br1": "1 Ti at 2.52 Å, 2 Tl at 3.60 Å and 2 Cs at 3.79 and 3.91 Å", "Br2": "2 Br at 2.91 and 3.03 Å, 2 Tl at 3.21 and 3.25 Å and 2 Cs at 3.87 Å", "Br3": "1 Ti at 2.51 Å, 3 Tl (1 at 3.31, 1 at 3.44 and 1 at 3.61 Å) and 1 Cs at 3.80 Å"}, "lowest_mixture_of_other_formulas": [{"formula": "Tl2TiBr6", "space_group": "P2_1/c", "share_of_atoms": 0.562, "formation_energy_eV_per_atom": -1.214, "structure_is_from": "Alexandria"}, {"formula": "Cs3Tl2Br9", "space_group": "R-3c", "share_of_atoms": 0.194, "formation_energy_eV_per_atom": -1.289, "structure_is_by_analogy": true}, {"formula": "Cs2TiBr6", "space_group": "Fm-3m", "share_of_atoms": 0.188, "formation_energy_eV_per_atom": -1.765, "structure_is_by_analogy": true}, {"formula": "TlBr3", "space_group": "C2/m", "share_of_atoms": 0.056, "formation_energy_eV_per_atom": -0.577, "structure_is_by_analogy": true}], "energy_above_that_mixture_meV_per_atom": 52}, "structure": {"cell": {"a": 5.947, "b": 7.164, "c": 9.417, "beta": 107.49}, "sites": [["Cs", "1a", 0, 0, 0], ["Tl", "2n", 0.3372, 0.5, 0.6823], ["Ti", "1c", 0, 0, 0.5], ["Br", "2m", 0.3577, 0, 0.7274], ["Br", "2n", 0.2458, 0.5, 0.0014], ["Br", "4o", 0.1727, 0.2465, 0.3748]], "relaxed_in": "r²SCAN+rVV10", "before_relaxation": {"source": "a calculated one from the Alexandria database", "space_group": "P2/m", "cell": {"a": 6.031, "b": 7.413, "c": 9.838, "beta": 107.31}, "sites": [["Cs", "1a", 0, 0, 0], ["Tl", "2n", 0.315, 0.5, 0.6814], ["Ti", "1c", 0, 0, 0.5], ["Br", "2m", 0.3481, 0, 0.721], ["Br", "2n", 0.2469, 0.5, 0.0027], ["Br", "4o", 0.1774, 0.2421, 0.3834]]}}, "notes_on_the_results": {"notes": ["Through its 10 Br, Tl shares faces with 2 Tl and 2 Ti, edges with 3 Tl, and corners with 2 Tl and 2 Ti. Through its 6 Br, Ti shares faces with 4 Tl, and corners with 4 Tl. That count leaves out Cs.", "The formation energy is relative to bcc Cs, hcp Tl, ω-Ti (lower in r²SCAN+rVV10 than its usual form) and solid Br₂.", "No lower state came from starting with parallel spins.", "In our runs, under 1% of the halogen-rich crystals that began from a measured structure were metals without moments. So the real crystal may distort, split its valences or take moments, and have a gap, though HSE06 seldom opened one in such a metal's own structure."], "on_the_method": {"known_error": "On compounds with a large volume per atom in our tests, it missed measured formation enthalpies by 0.06 eV per atom and volumes by 1.7% on average. Its competing phases and elements may have used any of our builds. Put on one zero, their energies agreed within 0.13 meV per atom in nine of ten, but about one magnetic run in fifty ended in another state."}}, "run_times": {"relaxation_and_ground_state": ["The learned potential PET-MAD, first guess at the structure, which DFT may not use (12 atoms): 8 s on 4 vCPUs (AMD EPYC).", "Our DFT code, r²SCAN+rVV10 single point, 2 runs (12 atoms): 18 s (72 k-points, light settings) and 36 s (24 k-points, spin-polarised) on 4 vCPUs (Intel Xeon).", "Our DFT code, r²SCAN+rVV10 single point, 2 runs (12 atoms, 72 k-points, spin-polarised, light settings): 5 to 19 s each on 16 vCPUs.", "Our DFT code, r²SCAN+rVV10 relaxation, 2 runs (12 atoms): 17 s (96 k-points, 7 steps) and 40 s (240 k-points, 4 steps) on 16 vCPUs (Intel Xeon).", "Our DFT code, r²SCAN+rVV10 single point with band energies (12 atoms, 140 k-points, bands at 201 k-points): 16 s on 16 vCPUs (Intel Xeon).", "Our DFT code, r²SCAN+rVV10 single point with density of states (12 atoms, 48 k-points, 384-point k-mesh for the density of states): 58 s on 16 vCPUs (Intel Xeon).", "Our DFT code, r²SCAN+rVV10+SOC single point with density of states (12 atoms, 48 k-points, 384-point k-mesh for the density of states): 2.5 min on 16 vCPUs (Intel Xeon).", "Together these used 85 vCPU-minutes."]}}